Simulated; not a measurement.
{"conductor": "Co (fcc)", "space_group": "Fm-3m (225)", "shape": "a free-standing wire along [100]", "atoms_in_the_bare_cut's_repeat": "Co26", "nominal_diameter_nm_at_PBEsol's_lattice": 1.0, "series": ["The wires of Co (fcc) along [100]"], "about": "The ballistic conductance counts the channels that are open along the current, with the atoms at rest. It's the most that this perfect periodic structure could pass, with ideal contacts, and isn't a resistivity: a real line conducts far less once it's longer than a mean free path, and roughness can scatter its surface's states most.", "method": "Plane-wave PAW DFT in VASP, in PBEsol, r²SCAN and RPBE, at 450 eV, with the datasets Co, about 11 Å of vacuum and no dipole correction. The structure is PBEsol's, and in r²SCAN and RPBE it's scaled evenly to that method's own bulk volume, without being relaxed again. The self-consistent run, which gives the work function, has a Gaussian smearing of 0.06 eV, and k-points that span 60 Å or more. In its fixed potential we took the bands and their slopes at 57 k-points in PBEsol, on a mesh that is 3 times as fine near the Fermi level. Our own script then continued each level linearly across its cell of that mesh, found the chemical potential at 300 K, and averaged the number of open channels over the electrons' energies. The bulk's values are calculated likewise, along the same direction. The nominal diameter and cross-section are those of a cylinder that holds the conductor's atoms at the bulk's mean volume for an atom. The excess energy is at 0 K, over as much of the bulk crystal as its atoms make. 1 fΩ m² is 10⁻¹⁵ Ω m², and one quantum is 77.5 µS.", "structure_found_by": "Of the round cuts of about this diameter through the crystal, we took the one that breaks the fewest bonds for its girth, by a count of bonds and not by DFT. It keeps PBEsol's bulk lattice along its axis, in the shortest repeat. PBEsol relaxed all its atoms, both as cut and from a shaken start with no symmetry. The shaken one ended no lower, to within 8 meV, so PBEsol then relaxed the other. Longer repeats and other packings weren't searched, so it needn't be the lowest form, and a real wire might reconstruct or break up. PBEsol's relaxation has 0.1 eV of smearing, and k-points that span 80 Å or more. With those it also tried a start with parallel moments and one with mixed signs. As in the bulk, it was relaxed with moments, and the lowest state was kept. The other methods start from its moments. Each method's final run also started from larger moments, whose state is taken, with no further relaxation, if it's over 3 meV lower. PBEsol was also searched again with its final run's settings, from parallel and mixed moments, and the lowest settled state is taken if it's over 3 meV lower, in that method alone and with no further relaxation. Another magnetic order may be lower still.", "tests": "Our sums gave free electrons' exact conductance within 1% in one, two and three dimensions, but they can miscount at a node or a small gap, usually upwards, unless the mesh there is very fine. Several metals' bulk conductances are within about 1% of those that a second code, our DFT code, gave by another method, and CoSi's and CuAl2's within 3%. A finer mesh moved most tested bulks' by at most about 1%. In six wires, of Cu, Ru, Mo, NiAl, CoSi and NbAs, a cutoff of 600 eV, 5 Å more vacuum or denser k-points in the self-consistent run moved r²SCAN's conductance by at most 1.3%, its excess energy by 0.2% and its work function by 0.09 eV (2%). Two other settings matter more. ", "lab_check": "The conductance hasn't been checked against measurements. The work functions missed our check, on 24 clean faces of ten elements, in films of 1.5 nm or more, against Derry, Kern and Worth's recommended values (as arXiv:1902.07811 quotes them). On average r²SCAN's were 0.28 eV (5.9%) off, PBEsol's 0.20 eV (4.2%) and RPBE's 0.41 eV (8.7%), mostly too low, where our mark was 5%. Their changes between faces were 38 to 43% off, against a mark of 35%, though about 89% had the right sign.", "doubts": ["Some of these results are doubtful; see the notes after them."], "results": {"PBEsol": {"ballistic_conductance_along": {"[100]": {"in_quanta_of_2e2_over_h": 12.3, "per_area_of_the_cross_section_per_fOhm_m2": 1.23, "the_bulk's_per_fOhm_m2": 1.74, "over_the_bulk's": 0.703, "quanta_with_the_chemical_potential_shifted_by_eV": {"-0.2": 12.9, "-0.1": 12.9, "+0.1": 12.1, "+0.2": 11.7}, "percent_in_the_up_spin": 44, "conductivity_over_the_bulk's_if_all_states_had_one_lifetime": 0.689}}, "density_of_states_at_the_chemical_potential_per_eV_and_atom_of_the_conductor": 1.13, "the_bulk's_density_of_states": 1.17, "work_function_eV": 4.37, "excess_energy_eV_per_atom": 0.812, "excess_energy_per_nominal_surface_J_m2": 3.12, "moments_in_the_atoms'_spheres_muB": {"least": 1.6, "most": 1.89, "sum": 45.0}}, "r²SCAN": {"lengths_scaled_by": 1.0144, "ballistic_conductance_along": {"[100]": {"in_quanta_of_2e2_over_h": 10.3, "per_area_of_the_cross_section_per_fOhm_m2": 0.996, "the_bulk's_per_fOhm_m2": 1.26, "over_the_bulk's": 0.791, "quanta_with_the_chemical_potential_shifted_by_eV": {"-0.2": 9.67, "-0.1": 10.8, "+0.1": 10.0, "+0.2": 10.1}, "percent_in_the_up_spin": 51, "conductivity_over_the_bulk's_if_all_states_had_one_lifetime": 0.692}}, "density_of_states_at_the_chemical_potential_per_eV_and_atom_of_the_conductor": 0.724, "the_bulk's_density_of_states": 0.623, "work_function_eV": 4.04, "excess_energy_eV_per_atom": 0.751, "excess_energy_per_nominal_surface_J_m2": 2.8, "moments_in_the_atoms'_spheres_muB": {"least": 1.84, "most": 2.07, "sum": 50.4}}, "RPBE": {"lengths_scaled_by": 1.0254, "ballistic_conductance_along": {"[100]": {"in_quanta_of_2e2_over_h": 11.7, "per_area_of_the_cross_section_per_fOhm_m2": 1.1, "the_bulk's_per_fOhm_m2": 1.64, "over_the_bulk's": 0.67, "quanta_with_the_chemical_potential_shifted_by_eV": {"-0.2": 13.2, "-0.1": 13.1, "+0.1": 12.0, "+0.2": 11.2}, "percent_in_the_up_spin": 45, "conductivity_over_the_bulk's_if_all_states_had_one_lifetime": 0.692}}, "density_of_states_at_the_chemical_potential_per_eV_and_atom_of_the_conductor": 1.1, "the_bulk's_density_of_states": 1.24, "work_function_eV": 4.04, "excess_energy_eV_per_atom": 0.64, "excess_energy_per_nominal_surface_J_m2": 2.34, "moments_in_the_atoms'_spheres_muB": {"least": 1.68, "most": 1.94, "sum": 46.82}}}, "agreement_on_the_conductance_per_area": {"[100]": {"range_across_methods_as_percent_of_their_mean": 21, "it_is": "below the bulk's in every method"}}, "inside_the_wire": {"about": "In PBEsol. The shares of the conductance along [100] weigh each state by its projections on the atoms' spheres, which favour d orbitals.", "a_bond_joins_atoms_of_the_ideal_cut_within_A": 2.94, "percent_of_the_bulk's_bonds_lost": 24, "mean_change_in_a_bond's_length_percent": -1.6, "widest_distance_across_between_nuclei_A": 9.0, "percent_of_atoms_that_lost_a_bond": 69, "percent_of_the_conductance_on_those": 71}, "structure_in_PBEsol": {"repeat_A": [[3.4623, 0.0, 0.0]], "currents'_directions": {"[100]": [1.0, 0.0, 0.0]}, "atoms_A": [["Co", 0.0, 4.472, 8.187], ["Co", 1.731, 5.678, 9.393], ["Co", 1.731, 5.717, 6.966], ["Co", 1.731, 3.251, 9.433], ["Co", 0.0, 4.433, 10.614], ["Co", 1.731, 3.258, 6.974], ["Co", 0.0, 6.899, 8.147], ["Co", 0.0, 4.484, 5.729], ["Co", 0.0, 2.013, 8.2], ["Co", 0.0, 6.892, 10.607], ["Co", 0.0, 6.883, 5.764], ["Co", 1.731, 5.666, 11.852], ["Co", 0.0, 2.049, 10.599], ["Co", 1.731, 8.137, 9.38], ["Co", 1.731, 3.267, 11.816], ["Co", 1.731, 8.101, 6.981], ["Co", 0.0, 2.11, 5.826], ["Co", 1.731, 5.688, 4.645], ["Co", 1.731, 0.93, 9.403], ["Co", 1.731, 3.295, 4.644], ["Co", 1.731, 0.928, 7.011], ["Co", 0.0, 4.462, 12.935], ["Co", 0.0, 9.22, 8.177], ["Co", 1.731, 8.04, 11.754], ["Co", 0.0, 6.855, 12.936], ["Co", 0.0, 9.222, 10.569]], "their_moments_muB": [1.62, 1.62, 1.59, 1.59, 1.59, 1.64, 1.59, 1.64, 1.64, 1.64, 1.74, 1.64, 1.74, 1.64, 1.74, 1.74, 1.71, 1.9, 1.9, 1.89, 1.89, 1.9, 1.9, 1.71, 1.89, 1.89]}, "notes_on_the_results": {"doubts": ["A start with moments didn't settle or gave no result, so a lower magnetic state may be missed.", "In PBEsol a start from larger moments didn't settle or gave no result."]}, "run_times": ["PBEsol relaxation of a bulk crystal, in VASP, 2 runs (1 atoms): 10 to 25 s each on 16 vCPUs (AMD EPYC).", "PBEsol bands of a bulk crystal, in VASP (1 atoms): 62 s on 16 vCPUs (AMD EPYC).", "r²SCAN relaxation of a bulk crystal, in VASP, 2 runs (1 atoms): 33 to 88 s each on 16 vCPUs (AMD EPYC, Intel Xeon).", "r²SCAN bands of a bulk crystal, in VASP (1 atoms): 615 s on 16 vCPUs (Intel Xeon).", "RPBE relaxation of a bulk crystal, in VASP, 2 runs (1 atoms): 8 to 26 s each on 16 vCPUs (AMD EPYC, Intel Xeon).", "RPBE bands of a bulk crystal, in VASP (1 atoms): 93 s on 16 vCPUs (AMD EPYC).", "PBEsol relaxation of a wire, in VASP, 3 runs (26 atoms): 567 to 1,695 s each on 32 vCPUs (AMD EPYC).", "PBEsol single point of a wire, in VASP, 3 runs (26 atoms): 581 to 846 s each on 32 vCPUs (AMD EPYC, Intel Xeon).", "single point or bands in VASP, with no result, 3 runs: 10,836 to 16,872 s each on 32 vCPUs (AMD EPYC, Intel Xeon).", "PBEsol bands of a wire, in VASP (26 atoms): 2,435 s on 32 vCPUs (AMD EPYC).", "PBEsol single point of a bulk crystal, in VASP (1 atoms): 39 s on 16 vCPUs (Intel Xeon).", "r²SCAN bands of a wire, in VASP (26 atoms): 4,066 s on 32 vCPUs (AMD EPYC).", "r²SCAN single point of a wire, in VASP (26 atoms): 2,981 s on 32 vCPUs (Intel Xeon).", "r²SCAN single point of a bulk crystal, in VASP (1 atoms): 163 s on 16 vCPUs (Intel Xeon).", "RPBE bands of a wire, in VASP (26 atoms): 2,643 s on 32 vCPUs (AMD EPYC).", "RPBE single point of a wire, in VASP (26 atoms): 801 s on 32 vCPUs (Intel Xeon).", "RPBE single point of a bulk crystal, in VASP (1 atoms): 52 s on 16 vCPUs (AMD EPYC)."]}